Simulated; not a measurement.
{"formula": "Y12Ni6Ga", "space_group": "Im-3", "property": "plasma frequency and Fermi velocity", "method": {"name": "r²SCAN", "program": "The DFT code and BoltzTraP2 26.3.1", "known_error": "In our tests on 28 metals, its plasma frequencies missed the measured ones by 13% in the median and were mostly too high, most of all in the magnets Fe and FeSn, at 1.7 and 2.6 times the measured."}, "notes": ["BoltzTraP2 interpolated the bands from 213 irreducible k-points. The sums over the Fermi surface are at 300 K, without spin–orbit coupling. The plasma frequency is Drude's, unscreened. All electrons are taken to have one mean free path λ, which isn't calculated. Correlations that make electrons heavier are left out.", "These are the figures of the magnetic order that is given, and can change much with that order."], "caution": "The crystal's structure or ground state is in some doubt; see the notes after the results.", "values": {"plasma_frequency_eV": 1.56, "rms_fermi_velocity_1e5_m_per_s": 1.56, "resistivity_times_mean_free_path_1e-16_ohm_m2": 34.8, "spin_polarisation_of_current_percent": -11}, "structure": {"cell": {"a": 9.674}, "sites": [["Y", "24g", 0, 0.1877, 0.3014], ["Ni", "12e", 0.1212, 0, 0.5], ["Ga", "2a", 0, 0, 0]], "relaxed_in": "r²SCAN", "starting_structure": "a calculated one from the Alexandria database"}, "ground_state": {"method": "r²SCAN", "program": "dft", "energy_above_hull_meV_per_atom": 6, "magnetic_order": "ferromagnetic", "kind_of_order_is_decided_in_this_method": false}, "notes_on_the_results": {"notes": ["The mean plasma frequency is 1.04 eV for the majority spin and 1.16 eV for the minority spin, which add in squares. In these sums the two spins have 0.45 and 0.46 states per eV and atom, with root-mean-square velocities of 1.48 and 1.63 × 10⁵ m/s. With one relaxation time, the current's spin polarisation is 11%, in favour of the minority spin.", "The remaining notes are on the crystal's structure and ground state.", "The magnetic order is undecided, since the lowest states are too close to rank with confidence. DFT often gives a metal weak moments that the real one lacks, so this one's may not be real."]}, "run_times": {"this_property": ["r²SCAN single point with band energies, 7 runs (19 atoms, 6×6×6 k-mesh, spin-polarised): from 20 s (bands at 35 k-points) to 2.8 min (bands at 320 k-points) on 16 vCPUs, summing to 9.4 min.", "BoltzTraP2, band interpolation and Boltzmann transport, 4 runs (19 atoms): from 5 s (20 bands, 18 irreducible k-points) to 8 s (21 bands, 213 irreducible k-points) on 4 vCPUs (AMD EPYC), summing to 24 s.", "Together these used 2.5 vCPU-hours."]}}